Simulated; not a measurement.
{"formula": "La2Mn3RhP4", "space_group": "P-4m2", "property": "plasma frequency and Fermi velocity", "method": {"name": "r²SCAN", "program": "The DFT code and BoltzTraP2 26.3.1", "known_error": "In our tests on 28 metals, its plasma frequencies missed the measured ones by 13% in the median and were mostly too high, most of all in the magnets Fe and FeSn, at 1.7 and 2.6 times the measured."}, "notes": ["BoltzTraP2 interpolated the bands from 126 irreducible k-points. The sums over the Fermi surface are at 300 K, without spin–orbit coupling. The plasma frequency is Drude's, unscreened. All electrons are taken to have one mean free path λ, which isn't calculated. Correlations that make electrons heavier are left out.", "These are the figures of the magnetic order that is given, and can change much with that order.", "The remaining notes are on the crystal's structure and ground state.", "r²SCAN can give a metal moments that are too large, or that the real one lacks, and can choose the wrong order."], "caution": "The crystal's structure or ground state is in some doubt; see the notes after the results.", "values": {"plasma_frequency_eV": 1.75, "rms_fermi_velocity_1e5_m_per_s": 2.06, "resistivity_times_mean_free_path_1e-16_ohm_m2": 36.1, "lowest_plasma_frequency_eV": 1.1, "highest_plasma_frequency_eV": 2.0, "resistivity_times_mean_free_path_along_best_axis_1e-16_ohm_m2": 28.2, "resistivity_times_mean_free_path_along_worst_axis_1e-16_ohm_m2": 82.0, "spin_polarisation_of_current_percent": 35}, "structure": {"cell": {"a": 3.942, "c": 11.756}, "sites": [["La", "2g", 0, 0.5, 0.2591], ["Mn", "1a", 0, 0, 0], ["Mn", "1b", 0.5, 0.5, 0], ["Mn", "1c", 0.5, 0.5, 0.5], ["Rh", "1d", 0, 0, 0.5], ["P", "2g", 0, 0.5, 0.6156], ["P", "2g", 0, 0.5, 0.8832]], "relaxed_in": "r²SCAN", "starting_structure": "a calculated one, made by putting other elements into a structure from the Materials Project or the Crystallography Open Database and relaxing it with the learned potential PET-OMat"}, "ground_state": {"method": "r²SCAN", "program": "dft", "energy_above_hull_meV_per_atom": 52, "magnetic_order": "ferrimagnetic", "kind_of_order_is_decided_in_this_method": false}, "notes_on_the_results": {"notes": ["The plasma frequency is 2.00 eV in the ab plane and 1.10 along c, with a root mean square of 1.75.", "The resistivity times λ is 28.2 × 10⁻¹⁶ Ω m² in the ab plane and 82.0 along c, with a harmonic mean of 36.1.", "The mean plasma frequency is 1.44 eV for the majority spin and 0.99 eV for the minority spin, which add in squares. In these sums the two spins have 0.33 and 0.18 states per eV and atom, with root-mean-square velocities of 2.10 and 1.97 × 10⁵ m/s. With one relaxation time, the current's spin polarisation is 35%, in favour of the majority spin.", "The remaining notes are on the crystal's structure and ground state.", "The magnetic order is undecided, since the lowest states are too close to rank with confidence."]}, "run_times": {"this_property": ["r²SCAN single point with band energies, 3 runs (10 atoms, 800 k-points, spin-polarised): from 25 s (bands at 56 k-points) to 45 s (bands at 320 k-points) on 16 vCPUs (AMD EPYC), summing to 1.8 min.", "BoltzTraP2, band interpolation and Boltzmann transport, 2 runs (10 atoms, 11 bands): 4 s (56 irreducible k-points) and 4 s (126 irreducible k-points) on 4 vCPUs (AMD EPYC).", "Together these used 29 vCPU-minutes."]}}